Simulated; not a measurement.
{"formula": "EuOBr", "space_group": "P4/nmm", "property": "orbital make-up of the electronic states", "method": {"name": "r²SCAN+rVV10, with Löwdin's projections of the states", "program": "our DFT code", "known_error": "In our tests on 61 crystals, our DFT code and VASP agreed within 0.05 eV on a centre and 1 point on a share nine times in ten, but another choice of orbitals often changes a share by 10 to 60% of itself, and typically moves a centre by 0.1 eV, or by 0.3 for an early metal's d and 0.7 for a metal's p."}, "notes": ["Our DFT code projects the states on free atoms' orbitals, made orthogonal by Löwdin's method, and our own script averages over energy, so counts and shares are approximate.", "A shell's centre is the mean energy of the middle 80% of its filled states, over all its element's atoms, and its marks are the means around their 10% and 90% points. Its count includes its share of the bonds, so a formally empty shell has one too.", "What a shell has below the lowest energy that is counted, as in the 2s bands of N, O and F, is left out, so its count can be short.", "Energies are from the Fermi level, and states are counted down to −12 eV. A shell may have gaps between its marks, so its centre is a mean and needn't be a level. Weight in a distant band can pull a mark far out, and the centre too.", "Densities of states are of both spins, and are converged to about 5%, except beside narrow peaks and in dips. Those at the Fermi level are averaged over about 0.1 eV, so beside a steep edge they take in its tail.", "The rest of the states lies in shells that aren't named, such as most elements' outer s, or in no orbital, as between the atoms. Most metals' empty p shells aren't projected on, so their neighbours' counts and shares take in part of that weight.", "The d shell of Eu is wide enough to take in part of the neighbours' states, so its weight in the filled states and at the Fermi level can be too high.", "These states are calculated without spin–orbit coupling, which would split Br 4p and Eu 4f.", "The remaining notes are on the crystal's structure and ground state.", "r²SCAN can make the volume of a compound of divalent Eu 5% too small. It also binds trivalent Eu too weakly, by about 0.6 eV for each Eu atom beyond its usual error, in our test against measurement."], "caution": "The crystal's structure or ground state is in some doubt; see the notes after the results.", "values": {"filled_shells": {"Eu 5d": {"electrons_per_atom": 1.2, "centre_eV": -2.76, "lower_mark_eV": -3.7, "upper_mark_eV": -1.3}, "Eu 4f": {"electrons_per_atom": 6.2, "centre_eV": -1.18, "lower_mark_eV": -2.0, "upper_mark_eV": -0.5}, "O 2p": {"electrons_per_atom": 4.7, "centre_eV": -2.35, "lower_mark_eV": -3.5, "upper_mark_eV": -0.8}, "Br 4p": {"electrons_per_atom": 5.3, "centre_eV": -1.8, "lower_mark_eV": -3.2, "upper_mark_eV": -0.7}}, "states_at_the_fermi_level_per_eV_per_atom": 0.25, "mean_states_per_eV_per_atom_in_ranges_from_the_fermi_level": {"−1.5 to 0 eV": 1.76, "−0.3 to 0 eV": 0.47, "0 to 0.3 eV": 0.63, "0 to 1.5 eV": 0.22}, "shares_at_the_fermi_level_percent": {"Eu 4f": 76, "O 2p": 14, "Br 4p": 6, "Eu 5d": 2, "the rest": 1}, "states_at_the_fermi_level_per_eV_per_atom_of_its_element": {"Eu 5d": 0.016, "Eu 4f": 0.58, "O 2p": 0.1, "Br 4p": 0.048}}, "structure": {"origin_choice": 2, "cell": {"a": 3.898, "c": 8.072}, "sites": [["Eu", "2c", 0.25, 0.25, 0.1483], ["O", "2a", 0.75, 0.25, 0], ["Br", "2c", 0.25, 0.25, 0.656]], "relaxed_in": "r²SCAN+rVV10", "starting_structure": "a measured one from the Crystallography Open Database"}, "ground_state": {"method": "r²SCAN+rVV10", "program": "our DFT code", "energy_above_hull_meV_per_atom": 0, "magnetic_order": "ferromagnetic", "kind_of_order_is_decided_in_this_method": false}, "notes_on_the_results": {"notes": ["Within 1.5 eV of the Fermi level the density of states, per eV and atom and averaged over about 0.1 eV, is highest (3.01) at the lower end of that range. Within 1.5 eV of the Fermi level it is lowest (0.000) at the upper end of that range.", "The remaining notes are on the crystal's structure and ground state.", "Its Eu has a moment of about 6 μB, which marks it as trivalent, or nearly so. The real trivalent ion has no moment in its ground state, since its orbital moment, which is left out here, cancels its spin. r²SCAN+rVV10 also puts its one empty majority-spin 4f level at or just above the Fermi level, which closes any real gap or makes it far too narrow.", "The magnetic order is undecided, since the lowest states are too close to rank with confidence.", "r²SCAN puts europium's filled 4f states too high, which often closes a gap, and then makes its magnetic order unreliable. In that functional the crystal's electrons nearly fill whole bands, so the real one may well be a semiconductor.", "r²SCAN+rVV10 can choose the wrong magnetic order in a metal."]}, "run_times": {"this_property": ["Our DFT code, r²SCAN+rVV10 single point with density of states (6 atoms, 405 k-points, 2,312-point k-mesh for the density of states, spin-polarised): 21 s on 16 vCPUs (AMD EPYC)."]}}